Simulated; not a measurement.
{"material": "amorphous Sn₇₉In₂₁ oxide", "nominal_atomic_percent": {"In": 7.25, "O": 65.46, "Sn": 27.29}, "how_its_cells_were_made": "The learned potential PET-MAD-S 1.6 cooled 6 melts of about 100 atoms (starting temperature 3300 to 3800 K) at 75 to 230 K/ps, with its pressure corrected to DFT's, to 45% of their starting temperature, and then to 300 K in a few ps. VASP, in r²SCAN+rVV10 without spin, then relaxed each glass's atoms and volume at 0 K. Springs kept the hot anions from pairing. So fast a quench leaves more disorder than a real glass has, and the composition may really crystallise or unmix.", "cell": "Number 4 of 6. One cell's values scatter about the glass's.", "atoms_in_the_cell": {"In": 6, "O": 63, "Sn": 27}, "structure": {"method": "A learned potential's quench, last relaxed in r²SCAN+rVV10 by our DFT code.", "cubic_cell_side_angstrom": 10.687, "positions_angstrom": {"In": [[5.77, 0.08, 10.59], [8.46, 10.28, 4.72], [5.91, 1.2, 2.77], [9.18, 6.27, 5.05], [4.03, 5.48, 6.63], [0.86, 2.39, 3.76]], "O": [[2.48, 6.21, 5.42], [5.44, 4.97, 2.35], [3.99, 1.38, 9.88], [4.85, 7.07, 8.17], [7.34, 10.21, 2.96], [5.43, 4.41, 7.81], [8.3, 6.64, 6.97], [6.99, 2.79, 3.55], [8.2, 6.58, 1.35], [10.39, 9.1, 6.52], [4.45, 10.46, 1.64], [10.3, 4.17, 6.69], [7.84, 5.32, 3.63], [2.28, 3.99, 3.46], [6.07, 3.58, 10.37], [1.86, 1.75, 5.46], [0.4, 5.36, 1.63], [3.28, 3.09, 7.54], [10.34, 4.79, 4.07], [7.48, 4.13, 6.0], [3.74, 4.83, 10.53], [8.3, 3.92, 1.05], [5.64, 6.24, 5.28], [6.94, 9.02, 0.23], [8.19, 8.04, 4.1], [2.55, 5.54, 8.27], [1.29, 7.3, 10.43], [7.65, 9.04, 8.13], [10.26, 5.0, 9.88], [9.5, 2.43, 4.64], [2.28, 8.95, 2.09], [6.88, 5.98, 9.65], [1.76, 0.46, 7.83], [7.04, 1.28, 0.98], [4.17, 8.55, 3.93], [2.03, 0.91, 2.78], [6.04, 7.7, 2.48], [2.91, 9.26, 10.07], [0.34, 7.31, 4.45], [4.44, 0.86, 4.35], [0.28, 6.78, 7.53], [4.51, 3.78, 5.17], [2.63, 8.37, 7.67], [10.03, 8.51, 1.41], [4.4, 2.48, 1.89], [5.28, 9.63, 8.84], [2.11, 9.62, 5.39], [4.63, 7.38, 0.11], [10.29, 2.63, 2.14], [6.83, 1.1, 8.97], [10.05, 1.23, 7.34], [10.41, 0.07, 4.36], [1.04, 3.0, 9.2], [1.31, 0.56, 0.2], [3.0, 6.26, 2.35], [4.57, 0.56, 7.05], [10.55, 9.72, 9.36], [2.08, 3.09, 0.95], [8.26, 3.45, 8.44], [8.98, 7.39, 9.71], [9.66, 1.93, 10.35], [6.53, 9.49, 5.67], [7.66, 1.06, 6.15]], "Sn": [[0.65, 0.21, 6.09], [0.3, 1.06, 9.13], [6.1, 8.0, 4.49], [4.32, 3.42, 9.24], [3.01, 1.28, 1.04], [3.38, 10.17, 8.35], [7.74, 2.45, 10.21], [9.56, 8.26, 8.12], [1.35, 5.77, 3.56], [0.67, 4.79, 8.17], [6.18, 4.47, 4.35], [8.88, 2.71, 6.53], [1.05, 9.24, 0.38], [0.2, 3.51, 0.43], [6.75, 5.2, 0.85], [10.09, 6.62, 0.45], [6.55, 10.61, 7.37], [3.8, 2.06, 5.9], [8.85, 3.62, 3.11], [3.12, 7.16, 9.37], [4.07, 7.95, 1.93], [6.35, 7.89, 9.34], [7.93, 8.52, 1.95], [3.03, 10.19, 3.71], [7.3, 5.1, 7.81], [3.52, 4.31, 1.81], [1.42, 7.78, 6.13]]}}, "density": {"method": "The volume that VASP's r²SCAN+rVV10 gave after the learned potential's quench.", "known_error": "It was 4% from the measured density (root mean square) in 45 oxide glasses and dense films.", "g_per_cm3": 6.67}, "thermal_conductivity": {"method": "Calculated by the harmonic theory of Allen and Feldman, in r²SCAN+rVV10 without spin, by our plane-wave PAW DFT code. That relaxed the cell's atoms again at its volume, to 0.003 eV/Å, and found its force constants by perturbation theory, at 500 eV and Γ. They were interpolated to 4×4×4 wavevectors, with the long-ranged forces of the Born charges. A mode's diffusivity sums its couplings to the others by the heat flux, and we gave that sum's delta function a Gaussian's standard deviation of 1.1 meV, which is four spacings of the lower half of the modes. The modes have Bose–Einstein statistics, and the structure is frozen at every temperature. Anharmonicity, the long free paths of sound waves, any electrons' heat and a film's interfaces are left out.", "known_error": "It usually reads low, and it failed its check on films. For about 55 bulk oxide glasses at room temperature, it gave a median 0.8 of the measured value, and 0.65 to 1.1 for eight in ten. About a quarter of those were measured as diffusivities, which we multiplied by our own heat capacities. For 19 oxide and nitride films the median was 0.8 too, but that range was 0.5 to 1.6, and it predicted the changes between one laboratory's films no better than assuming none. In–Zn and In–Ga–Zn oxides read 0.45 to 0.75, and no oxide of Hf or Zr could be checked. Other temperatures are nearly unchecked, and the cold values can be much lower still, as Si₃N₄'s was at 100 K.", "at_300_k_w_per_m_k": 0.813, "along_x_y_and_z_at_300_k_w_per_m_k": [0.815, 0.809, 0.815], "by_temperature_w_per_m_k": {"100 K": 0.435, "150 K": 0.583, "200 K": 0.687, "250 K": 0.761, "300 K": 0.813, "400 K": 0.877, "500 K": 0.912, "600 K": 0.933}}, "dielectric_response": {"method": "Perturbation theory in r²SCAN+rVV10 by our DFT code, on a shifted 2×2×2 mesh, with the ions' part from the harmonic modes at Γ. One soft mode can dominate that part in a cell.", "known_error": "These weren't themselves checked against measurements. In 356 oxide cells both constants were a median 2% above those of a method in VASP, whose static constant erred by about 25% against measured oxides. That one was 1.6 to 1.8 times too high for five of nine films with much La or Zr, and only 0.4 to 0.6 of the four highest measured constants, those of Nb₂O₅, SrTa₂O₆, LaLuO₃ and a bismuth borate.", "electronic_dielectric_constant": 4.38, "static_dielectric_constant": 16.3, "mean_born_charges_e": {"In": 3.43, "O": -2.1, "Sn": 4.13}}, "notes_on_the_results": {"remarks": ["2 of the 6 melts showed Bragg peaks at first, and ended amorphous only when cooled again, faster."]}, "run_times": ["r²SCAN+rVV10 relaxation, perturbation theory with a field and Allen–Feldman sums in our DFT code (96 atoms): 610 s on 16 vCPUs (AMD EPYC)."]}